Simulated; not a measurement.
{"formula": "Mg3In2Ga2", "space_group": "C2/m", "property": "optical response and colour of a metal", "method": {"name": "r²SCAN", "program": "dft", "known_error": "In our tests on 21 metals, its reflectance near 633 nm missed the measured one by 4 percentage points in the median, but by 19 to 28 in copper, TiN and AuAl₂, and in an earlier test by 38 in VN."}, "notes": ["The spectrum is that of independent particles, without local fields or spin–orbit coupling. The free electrons' damping isn't calculated, but taken as 0.1 eV. The transitions between bands are smeared by 0.1 eV, and their lifetimes, which would smooth peaks and dips, are left out.", "A reflectance is a flat surface's at normal incidence, and the colour is that of its mirror reflection in daylight. They and ε are means over polarisations. The film is free-standing and has that mean ε, and the sunlight is AM1.5G. The sphere is far smaller than the wavelength, and a value for a range is a mean over photon energy.", "The lowest plasmon is taken as the first energy at which ε₁ rises through zero with an ε₂ under 2, or under 5 if that zero is sharp. The strongest peak of energy loss can lie far higher. Over 8 eV ε₁ often grazes zero, so the plasmon can be many eV wide, and another zero could have counted. Its energy hasn't been tested against measurement."], "values": {"unscreened_plasma_energy_of_free_electrons_eV": 6.69, "least_unscreened_plasma_energy_over_polarisations_eV": 5.01, "polarisation_of_plasmon_and_onset": "in the direction in which the crystal conducts best", "lowest_plasmon_eV": 12.01, "interband_onset_eV": null, "reflectance_percent": {"450 nm": 85, "550 nm": 84, "633 nm": 83, "650 nm": 84}, "permittivity_at_633_nm": {"ε1": -35, "ε2": 24}, "interband_ε2": {"0.5 eV": 158, "0.75 eV": 123, "1 eV": 98, "1.25 eV": 60, "1.5 eV": 42, "2 eV": 22, "3 eV": 7.2, "5 eV": 1.4}, "plasmonic_quality_−ε1/ε2_at_633_nm": 1.5, "colour_CIELAB": {"L*": 93, "a*": 0, "b*": -1, "C*": 1}, "sunlight_absorbed_by_an_opaque_piece_percent": 16, "daylight_through_a_10_nm_film_percent": 13, "width_of_hyperbolic_range_eV": 0.0, "absorption_of_a_small_sphere_in_water_um2_per_um3": {"400 to 700 nm": 5.2, "700 to 1350 nm": 1.4}, "mean_interband_ε2_from_800_to_2500_nm": 92}, "structure": {"cell": {"a": 13.518, "b": 3.177, "c": 7.306, "beta": 106.92}, "sites": [["Mg", "2a", 0, 0, 0], ["Mg", "4i", 0.2828, 0, 0.8347], ["In", "4i", 0.1111, 0, 0.4266], ["Ga", "4i", 0.4041, 0, 0.2341]], "relaxed_in": "r²SCAN", "starting_structure": "a calculated one from the Alexandria database"}, "ground_state": {"method": "r²SCAN", "program": "dft", "energy_above_hull_meV_per_atom": 98, "magnetic_order": "none"}, "notes_on_the_results": {"notes": ["The free electrons' plasma energy is 6.69 eV (7.5 along b, 7.3 at 3° from c and 5.0 nearly perpendicular to the bc plane). The plasmon is given for light polarised in the direction in which the crystal conducts best. With the transitions between bands, the lowest plasmon lies at 12.01 eV, where that polarisation's ε₁ rises through zero and ε₂, with the free electrons' part, is 0.07.", "For light polarised in the direction in which the crystal conducts best, the ε₂ of the transitions between bands is already over 1 at 0.3 eV, the lowest energy that is looked at, so no onset is given. But it falls under 1 higher up. Counting only energies below 5 eV, it stays there longest from 4.79 eV, and that stretch lasts up to 20 eV, as far as is looked. A clear window, in which it stays under 1 just above the plasmon, is looked for only where the plasmon lies under 5 eV.", "At 633 nm, by axis, ε is −42 + 21i along b, −37 + 21i at 33° from c and −24 + 29i at 16° from a. Depending on the polarisation, the reflectance runs from 76 to 88%, a contrast of 11 points by the unrounded values.", "The absorption of a small sphere of it in water has no strong, clear peak between 0.5 and 5 eV, but rises to 81 μm² per μm³ by 5 eV. The sphere's plasmon needs ε₁ near −3.5 and a small ε₂.", "From 0.54 eV to 0.79 eV, ε₁ is negative for one polarisation and positive for another. But to count as hyperbolic it has to be larger in size than ε₂ in both, and no such range is 0.05 eV wide. Within that stretch it comes nearest at 0.66 eV, where ε is −160 + 169i along b and 14 + 132i at 29° from a."]}, "run_times": {"this_property": ["r²SCAN single point with independent-particle optics (7 atoms, 450 k-points, 87 bands, k·p interpolation between the k-points): 5.3 min on 4 vCPUs (Intel Xeon)."]}}